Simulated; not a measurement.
{"formula": "Rb(H2)(SeH)", "space_group": "Pmc2_1", "property": "refractive index and optical absorption", "method": {"name": "r²SCAN+rVV10 by independent particles, moved to HSE06's gap, without excitons, local fields, phonons or spin–orbit coupling", "program": "dft", "known_error": "In our tests on 54 crystals with direct gaps over 1.2 eV, it missed the refractive index measured below the gap by 3% on average, while Abbe numbers were about a quarter too high, and absorption near the edge was often only half the measured."}, "notes": ["Local fields would lower the index and the absorption most for light polarised perpendicular to its layers. In our tests on four layered semiconductors, that index less the one within the layers was 0.2 to 0.6 too high, so a large birefringence may be half the real one, and a small one many times too small or of the wrong sign.", "Coordinates of k are in the reciprocal axes of the conventional cell.", "The remaining notes are on the crystal's structure and ground state.", "The gap in r²SCAN+rVV10 is typically 20 to 30% too narrow, by our tests."], "structure": {"cell": {"a": 4.686, "b": 8.874, "c": 5.209}, "sites": [["Rb", "2a", 0, 0.1804, 0], ["H", "2b", 0.5, 0.0371, 0.3502], ["H", "2b", 0.5, 0.4059, 0.0729], ["H", "2b", 0.5, 0.4624, 0.9658], ["Se", "2b", 0.5, 0.1801, 0.4979]], "relaxed_in": "r²SCAN+rVV10", "starting_structure": "a calculated one from the Alexandria database"}, "values": {"refractive_index_at_long_wavelengths": 1.7, "electronic_permittivity": 2.89, "refractive_index_at_589_nm": 1.75, "refractive_index_at_589_nm_by_polarisation": {"along a": 1.68, "along b": 1.79, "along c": 1.78}, "birefringence_at_long_wavelengths": 0.094, "birefringence_at_589_nm": 0.104, "abbe_number": 20, "onset_of_direct_absorption_at_1_per_μm_eV": 4.58, "onset_above_band_gap_eV": 0.25, "onset_of_direct_absorption_at_10_per_μm_eV": 4.84, "direct_absorption_at_589_nm_per_μm": 0, "efficiency_of_an_ideal_solar_cell_0.5_μm_thick_by_direct_absorption_percent": 0.0}, "ground_state": {"method": "r²SCAN+rVV10", "program": "dft", "energy_above_hull_meV_per_atom": 42, "magnetic_order": "none"}, "notes_on_the_results": {"notes": ["Every transition is moved up by 0.49 eV, which makes the least direct gap 4.34 eV, as in HSE06. That is also its band gap, to within 0.02 eV.", "The transition across r²SCAN+rVV10's least direct gap, at the zone-boundary point k = (0, 0.5, 0), is forbidden or nearly so: its Kane energy 2|p|²/m is under 0.01 eV. The first transition at that point whose mean Kane energy is 1 eV or more lies 0.24 eV higher.", "Some polarisation reaches 1 per μm at 4.56 eV, and at 4.70 eV all of them do, a spread of 0.14 eV. By axis, it is first reached at 4.56 eV along a, 4.70 eV along b and 4.64 eV along c.", "Up to 11 eV, the mean ε₂, smoothed by 0.1 eV, has peaks of 5.6 at 5.7 eV and 3.9 at 9.3 eV.", "The onsets share the error of HSE06's gap. In our tests on crystals other than halides to which it gave 4 to 6 eV, HSE06 missed 14 measured band gaps by 0.4 eV on average, nearly always too narrow, and 28 edges of absorption by as much, either way."]}, "run_times": {"this_property": ["HSE06 single point with band energies (10 atoms, 24 k-points, bands at 6 k-points): 8 s on 16 vCPUs (Intel Xeon).", "r²SCAN+rVV10 single point with independent-particle optics (10 atoms, 72 k-points, 70 bands, k·p interpolation between the k-points): 38 s on 4 vCPUs (Intel Xeon).", "r²SCAN+rVV10 single point with independent-particle optics (10 atoms, 72 k-points, 1 k-point for the optics, 22 empty bands): 20 s on 4 vCPUs (Intel Xeon).", "Together these used 6.0 vCPU-minutes."]}}